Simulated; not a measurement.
{"formula": "CuSbS3", "space_group": "R-3", "property": "point defect", "of": {"defect": "S vacancy"}, "method": {"name": "DD-RSH-CAM supercell at one k-point, with the atoms held where r²SCAN+rVV10 left them after a search in PBEsol, and corrected for its size", "program": "VASP 6.6.1, with our DFT code for the band gap and the permittivities, and pydefect 0.10.1 for the correction", "known_error": "Seven anion vacancies' levels were 0.2 eV from measured ones on average."}, "notes": ["Those differ slightly, which adds to the error of any difference between the runs, and can by itself fail a check.", "The remaining notes are on the crystal's structure and ground state.", "r²SCAN+rVV10 puts Cu's and Ag's filled d levels too high, so such a compound's gap is typically 0.6 to 1.1 eV too narrow, and can close."], "caution": "Some of these results are doubtful; see the notes after them.", "values": {"host_band_gap_eV": 1.11, "further_charges_may_be_stable": true}, "structure": {"cell": {"a": 6.282, "c": 18.16}, "sites": [["Cu", "6c", 0, 0, 0.0752], ["Sb", "6c", 0, 0, 0.3345], ["S", "18f", 0.0033, 0.3522, 0.9168]], "relaxed_in": "r²SCAN+rVV10", "starting_structure": "a calculated one from the Alexandria database"}, "ground_state": {"method": "r²SCAN+rVV10", "program": "our DFT code", "energy_above_hull_meV_per_atom": 38, "magnetic_order": "none"}, "notes_on_the_results": {"notes": ["Charges from +2 to −2 were calculated, in a supercell of 60 atoms whose images lie 11.3 Å apart. There, at one mean-value k-point, away from Γ, VASP relaxed 14 defect structures with PBEsol, and then, with r²SCAN+rVV10, the best at each charge that the defect held. A relaxation stops, often at its first step in the second functional, once it is predicted to gain under 4 meV more in the first or 8 meV in the second, and that gain is counted. One that runs out of steps may have up to 50 meV left. The size correction (after Kumagai and Oba) uses a static permittivity of 7.3 to 18.4 by axis, from our DFT code's perturbation theory with r²SCAN. That functional gives this crystal a direct gap of only 0.34 eV, so the permittivity is a rough one, from a coarse k-mesh that avoids the points of high symmetry.", "VASP then ran DD-RSH-CAM on five of the defect's structures and on the perfect cell, with the atoms held. Those are the states that were stable in r²SCAN or might become so, and the hybrid hasn't tested any other charge. The valence-band top is the perfect cell's highest level, moved by r²SCAN's step from its k-point to the true top, and the gap of 1.1 eV is DD-RSH-CAM's by our DFT code. These values leave out spin–orbit coupling, which narrows the ground state's gap by 0.02 eV. DD-RSH-CAM's share of exact exchange falls from 100% at short range to 8% at long range, which is the inverse of the crystal's electronic permittivity, and is half way between at 0.4 Å. In our tests DD-RSH-CAM gives Cu₂O its measured gap, but makes those of CuCl, CuBr and CuI 0.5 to 0.8 eV too wide.", "A charge of −1 isn't counted, since its last carriers may belong to the host, and stay near the defect only in so small a cell. But it may be a real state of the defect.", "As the Fermi level rises through the gap, the defect's charge seems to go from +2 to +1, then 0, then −1. (+2/+1) lies 0.80 eV above the valence-band top and 0.31 eV below the conduction-band bottom. (+1/0) lies 0.86 eV above the valence-band top and 0.25 eV below the conduction-band bottom. (0/−1) isn't settled, and came out 1.03 eV above the valence-band top and 0.08 eV below the conduction-band bottom.", "Counting from the valence-band top, the study from r²SCAN+rVV10's energies, in HSE06's gap of 0.9 eV, has (+2/+1) at 0.45 eV; (+1/0) at 0.54 eV. That puts (+2/+1) 0.42 eV and (+1/0) 0.33 eV below HSE06's conduction-band bottom.", "At a charge of +2, its nearest Cu (at first 2.21 Å away) moves about 0.6 Å outwards, and its 2 nearest Sb (at first 2.54 Å away) move about 0.3 Å outwards. At a charge of +1, with one unpaired electron and 43% of the atoms' spin on two S and one Sb, its nearest Cu (at first 2.21 Å away) moves about 0.55 Å outwards, and its 2 nearest Sb (at first 2.54 Å away) move about 0.15 Å outwards. At a charge of 0, its nearest Cu (at first 2.21 Å away) moves about 0.5 Å outwards, and its 2 nearest Sb (at first 2.54 Å away) move about 0.05 Å inwards. At a charge of −1, with one unpaired electron, its nearest Cu (at first 2.21 Å away) moves about 0.5 Å outwards, and its 2 nearest Sb (at first 2.54 Å away) move about 0.1 Å inwards.", "Not every starting structure settled in the search for a distortion that traps an electron at a charge of +2, so a lower state at a charge of +1 may have been missed.", "In r²SCAN another spin lay about as low at a charge of 0. The hybrid wasn't run with that spin, so such a charge may be more stable than it seems here.", "The charge +1 is stable by only 0.03 eV, which is within this method's error, so it may not be stable at all."]}, "run_times": {"this_property": ["Our DFT code, r²SCAN DFPT permittivity and Born charges with their ground state (10 atoms, 200 k-points, further k-points of its own for the field's response): 9 s on one H100 GPU.", "Our DFT code, RPA@r²SCAN dielectric matrix at one q-point with its ground state (10 atoms, 4 k-points, 863 empty bands, 150 eV screening cutoff): 12 s on 16 vCPUs (Intel Xeon).", "Our DFT code, DD-RSH-CAM single point (10 atoms, 81 k-points): 43 s on 16 vCPUs (AMD EPYC).", "Our DFT code, DD-RSH-CAM's screened stand-in single point with band energies (10 atoms, 81 k-points, bands at 2 k-points): 66 s on 16 vCPUs (AMD EPYC).", "Our DFT code, r²SCAN single point, 2 runs (10 atoms): 8 s (4×4×4 k-mesh) and 12 s (200 k-points) on 4 vCPUs (AMD EPYC).", "Our DFT code, r²SCAN single point with band energies (10 atoms, 100 k-points, bands at 112 k-points): 9 s on 16 vCPUs (AMD EPYC).", "Our DFT code, r²SCAN single point with band energies (10 atoms, 100 k-points, bands at 13 k-points): 15 s on 4 vCPUs (AMD EPYC).", "Our DFT code, HSE06 single point with band energies (10 atoms, 81 k-points, bands at 2 k-points): 77 s on 16 vCPUs (AMD EPYC).", "Our DFT code, HSE06 single point (10 atoms, 81 k-points): 57 s on 16 vCPUs (AMD EPYC).", "Our DFT code, r²SCAN single point with band energies (10 atoms, 98 k-points, bands at 4 k-points): 6 s on 4 vCPUs (AMD EPYC).", "Our DFT code, r²SCAN DFPT permittivity and Born charges with their ground state (10 atoms, 50 k-points): 2.4 min on 16 vCPUs (AMD EPYC).", "Our DFT code, r²SCAN DFPT Γ-point phonons with their ground state (10 atoms, 50 k-points): 8.3 min on 16 vCPUs (AMD EPYC).", "pydefect, finite-size charge corrections, 18 runs: 2 to 3 s each on 4 vCPUs (AMD EPYC), summing to 42 s.", "Its runs, timed or not, include those on the perfect crystal, and the semilocal search for the defect's structures."]}}